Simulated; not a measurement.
{"formula": "LiInSn2Br6", "space_group": "R3", "property": "band gap", "method": {"name": "HSE06, without phonons or spin–orbit coupling, but for the values that name the coupling", "program": "dft", "known_error": "In our tests on 31 oxides and halides of Zn, Cd, Ga, In, Ge, Sn or Sb, HSE06's gap was nearly always narrower than the measured one, by 0.55 eV on average."}, "notes": ["The change that spin–orbit coupling makes to the gap is from HSE06 made self-consistent with it.", "If this is a halide perovskite, its gap with the coupling is far too narrow: in our tests by 0.5 eV with germanium, and in static cubic cells by 1.1 to 2.1 with tin and 1.5 with lead."], "values": {"band_gap_eV": 2.35, "gap_type": "direct", "valence_top_at": "Γ", "conduction_bottom_at": "Γ", "least_direct_gap_eV": 2.35, "band_gap_with_spin_orbit_eV": 2.22, "gap_type_with_spin_orbit": "indirect, but nearly direct", "least_direct_gap_with_spin_orbit_eV": 2.24}, "structure": {"cell": {"a": 7.286, "c": 21.149}, "sites": [["Li", "3a", 0, 0, 0], ["In", "3a", 0, 0, 0.4826], ["Sn", "3a", 0, 0, 0.1884], ["Sn", "3a", 0, 0, 0.6684], ["Br", "9b", 0.0295, 0.3224, 0.9227], ["Br", "9b", 0.0443, 0.7035, 0.742]], "relaxed_in": "r²SCAN+rVV10", "starting_structure": "a calculated one from the Alexandria database"}, "ground_state": {"method": "r²SCAN+rVV10", "program": "dft", "energy_above_hull_meV_per_atom": 69, "band_gap_eV": 2.0, "band_gap_with_spin_orbit_eV": 1.87, "magnetic_order": "none"}, "run_times": {"this_property": ["HSE06 single point with band energies, 2 runs (10 atoms): 10 s (16 k-points, bands at 1 k-point) and 24 s (50 k-points, bands at 2 k-points) on 16 vCPUs (Intel Xeon).", "HSE06+SOC single point with band energies (10 atoms, 16 k-points, bands at 1 k-point): 2.4 min on 16 vCPUs (Intel Xeon).", "Together these used 48 vCPU-minutes."]}}